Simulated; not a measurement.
{"material": "amorphous La₀.₆Zr₀.₄O₁.₇ on AlGaAs₂", "family": "amorphous insulators on silicon, germanium and other cubic channels", "design": {"channel": "AlGaAs2", "host": "La", "guest": "Zr", "share": 0.4, "nitrogen": 0}, "what": "one periodic stack of partly crystallised La₀.₆Zr₀.₄O₁.₇ and AlGaAs₂(001), with two interfaces", "formula": "Al24Ga24La26Zr17As40O85", "method": "A stack is periodic, with two abrupt interfaces on AlGaAs₂(001), and has no native oxide, interlayer, hydrogen or fixed charge. Both of the channel's faces end in Al and Ga. The insulator has just enough extra anions to take the electrons of the faces' cut bonds. The channel is an unstrained, ordered cell of eight atoms, and not a random alloy. The insulator was melted and quenched between the faces by the learned potential PET-MAD, with every mass set to 25 u, under restraints that keep the channel whole, its back bonds free of anions, the anions apart and the film unpolarised. Then r²SCAN relaxed it for up to about eight steps at one k-point, with the channel's inner planes held, and lined up the two sides by the potentials at their atoms. The insulator's edges are medians over 6 cells of the glass alone, which PET-MAD quenched and r²SCAN relaxed. They are from PBE0 with 1/ε∞ of exact exchange, in one snapshot of PET-MAD's zero-point and 300 K vibrations. The channel's edges are HSE06's at r²SCAN's lattice, with the valence edge raised as spin–orbit coupling raises r²SCAN's. The code is our DFT code, but for the channel's lattice and spin–orbit shift and the glass's ε∞, which are VASP's.", "check_against_measurements": {"summary": "This method failed its check, against internal photoemission from one group on 12 channels and photoemission from seven groups on silicon. Between channels, a change in the insulator's conduction edge over the channel's valence edge was 0.68 eV off (root mean square), where 0.5 was allowed and predicting no change gives 0.70. A change of insulator was 0.69 eV off for electrons, against 0.64, and 0.87 for holes, against 0.92. Without silica, both were about twice as far off as predicting no change. Against internal photoemission, the conduction edges of insulators other than silica lay 0.5 eV too low on silicon, on average, and 0.5 eV too high on germanium. Barriers for holes were 0.7 eV too high on average, and Al₂O₃'s and HfO₂'s on silicon 0.9 to 2.3 eV too high. Nine of the alloy channels weren't compared, SiGe among them. The channel's gap, which the barrier for electrons subtracts, is unchecked, as are the density, the permittivity and the bonds.", "properties": {}}, "caveats": ["The potential feels no long-range field, and it sets where the ions near the interface end up, and so the interface's dipole. Melting eight pairs again in r²SCAN moved their mean barriers by up to 0.7 eV, and the standard errors leave that out.", "A stack has a gap if r²SCAN gives it over 0.3 eV at its one k-point. The others are averaged in, and the mean is unsound if they are the majority.", "By our own rule, a cell is partly crystallised if its cations' strongest Bragg peak is over half a perfect crystal's. Glassy ones have 0.15 to 0.4 of it, and some lie between.", "The hybrid's gaps of these glasses can miss those of real films by about 2 eV either way. Silica's is 9.9 eV against a measured 8.9 (Afanas'ev and Stesmans, 2000)."], "this_stack": {"electron_barrier_ev": 1.012, "hole_barrier_ev": 2.8, "r2scan_gap_at_one_k_point_ev": 2.078}, "mean_of_all_stacks": {"electron_barrier_ev": 1.336, "hole_barrier_ev": 2.476, "percent_with_a_gap": 100.0}, "partly_crystallised": true, "strongest_bragg_peak_of_the_cations": 0.549, "mean_atom_of_the_channel_faces": {"bonds_to_insulator_anions": 2.062, "bonds_to_insulator_cations": 0.0, "bonds_along_the_face": 0.0, "share_with_under_four_bonds": 0.062}, "largest_force_left_ev_angstrom": 0.173, "quench_ps": 13.8, "structure_from_learned_potential": {"lattice_angstrom": [[11.347, 0.0, 0.0], [0.0, 11.347, 0.0], [0.0, 0.0, 31.159]], "sites_fractional": [["Al", 0.9922, 0.959, 0.4839], ["Ga", 0.2772, 0.268, 0.448], ["Al", 0.0267, 0.5241, 0.4581], ["Ga", 0.2441, 0.7278, 0.4449], ["Al", 0.5214, 0.027, 0.4592], ["Ga", 0.7399, 0.2239, 0.4442], ["Al", 0.4896, 0.4673, 0.4587], ["Ga", 0.777, 0.7674, 0.456], ["As", 0.1219, 0.3753, 0.4105], ["As", 0.3812, 0.1189, 0.4082], ["As", 0.117, 0.8796, 0.4144], ["As", 0.3879, 0.61, 0.4087], ["As", 0.6242, 0.3723, 0.4079], ["As", 0.8919, 0.1086, 0.411], ["As", 0.6278, 0.878, 0.4142], ["As", 0.8775, 0.6207, 0.4117], ["Al", 0.9966, 0.2453, 0.3645], ["Ga", 0.244, 0.9956, 0.3656], ["Al", 0.0013, 0.753, 0.3657], ["Ga", 0.2506, 0.4989, 0.3634], ["Al", 0.4994, 0.2488, 0.3626], ["Ga", 0.7533, 0.0012, 0.365], ["Al", 0.5046, 0.7505, 0.3657], ["Ga", 0.7498, 0.5005, 0.3642], ["As", 0.1246, 0.125, 0.3187], ["As", 0.3754, 0.375, 0.3187], ["As", 0.1246, 0.625, 0.3187], ["As", 0.3754, 0.875, 0.3187], ["As", 0.6246, 0.125, 0.3187], ["As", 0.8754, 0.375, 0.3187], ["As", 0.6246, 0.625, 0.3187], ["As", 0.8754, 0.875, 0.3187], ["Al", 0.0, 0.0, 0.2731], ["Ga", 0.25, 0.25, 0.2731], ["Al", 0.0, 0.5, 0.2731], ["Ga", 0.25, 0.75, 0.2731], ["Al", 0.5, 0.0, 0.2731], ["Ga", 0.75, 0.25, 0.2731], ["Al", 0.5, 0.5, 0.2731], ["Ga", 0.75, 0.75, 0.2731], ["As", 0.1246, 0.375, 0.2276], ["As", 0.3754, 0.125, 0.2276], ["As", 0.1246, 0.875, 0.2276], ["As", 0.3754, 0.625, 0.2276], ["As", 0.6246, 0.375, 0.2276], ["As", 0.8754, 0.125, 0.2276], ["As", 0.6246, 0.875, 0.2276], ["As", 0.8754, 0.625, 0.2276], ["Al", 0.0, 0.25, 0.1821], ["Ga", 0.25, 0.0, 0.1821], ["Al", 0.0, 0.75, 0.1821], ["Ga", 0.25, 0.5, 0.1821], ["Al", 0.5, 0.25, 0.1821], ["Ga", 0.75, 0.0, 0.1821], ["Al", 0.5, 0.75, 0.1821], ["Ga", 0.75, 0.5, 0.1821], ["As", 0.1246, 0.125, 0.1366], ["As", 0.3754, 0.375, 0.1366], ["As", 0.1246, 0.625, 0.1366], ["As", 0.3754, 0.875, 0.1366], ["As", 0.6246, 0.125, 0.1366], ["As", 0.8754, 0.375, 0.1366], ["As", 0.6246, 0.625, 0.1366], ["As", 0.8754, 0.875, 0.1366], ["Al", 0.9988, 0.0053, 0.0889], ["Ga", 0.2497, 0.2476, 0.0893], ["Al", 0.0046, 0.4982, 0.0919], ["Ga", 0.2478, 0.7516, 0.0903], ["Al", 0.5015, 0.0017, 0.0887], ["Ga", 0.7503, 0.2481, 0.0892], ["Al", 0.5009, 0.5051, 0.0899], ["Ga", 0.7482, 0.7505, 0.0909], ["As", 0.1198, 0.3735, 0.0432], ["As", 0.3751, 0.1266, 0.0411], ["As", 0.1198, 0.8745, 0.0436], ["As", 0.3807, 0.6388, 0.0429], ["As", 0.6348, 0.3866, 0.0449], ["As", 0.8794, 0.1315, 0.0383], ["As", 0.6307, 0.8761, 0.0422], ["As", 0.8878, 0.6319, 0.0486], ["Al", 0.9735, 0.2869, 0.9901], ["Ga", 0.2536, 0.9824, 0.9977], ["Al", 0.9881, 0.7572, 0.9962], ["Ga", 0.2688, 0.489, 0.0057], ["Al", 0.4925, 0.2791, 0.0018], ["Ga", 0.7869, 0.9685, 0.9967], ["Al", 0.4799, 0.7879, 0.9942], ["Ga", 0.7817, 0.5042, 0.0017], ["O", 0.1619, 0.6028, 0.8658], ["O", 0.9788, 0.8293, 0.5854], ["O", 0.2936, 0.8523, 0.5748], ["O", 0.1265, 0.6323, 0.4713], ["La", 0.1275, 0.5621, 0.7138], ["O", 0.7817, 0.393, 0.806], ["O", 0.9717, 0.1846, 0.5841], ["O", 0.2214, 0.2264, 0.5032], ["La", 0.3941, 0.9817, 0.9037], ["O", 0.6358, 0.1205, 0.4744], ["O", 0.6792, 0.9562, 0.6969], ["O", 0.9171, 0.0423, 0.6619], ["O", 0.2838, 0.8168, 0.878], ["O", 0.9667, 0.4606, 0.5041], ["La", 0.4392, 0.3387, 0.7218], ["Zr", 0.2919, 0.1387, 0.7987], ["Zr", 0.7642, 0.7887, 0.7236], ["La", 0.9178, 0.325, 0.6407], ["La", 0.7289, 0.7767, 0.9148], ["La", 0.0866, 0.8439, 0.9], ["Zr", 0.2513, 0.1814, 0.6373], ["O", 0.4071, 0.9935, 0.7887], ["La", 0.2572, 0.4498, 0.8173], ["O", 0.7961, 0.2909, 0.4966], ["Zr", 0.3524, 0.313, 0.544], ["O", 0.8406, 0.6569, 0.7606], ["O", 0.5132, 0.2735, 0.5621], ["O", 0.9158, 0.2825, 0.712], ["Zr", 0.9794, 0.0152, 0.6058], ["O", 0.3008, 0.131, 0.5747], ["Zr", 0.9293, 0.9827, 0.8141], ["O", 0.7368, 0.3442, 0.5844], ["O", 0.2461, 0.3997, 0.737], ["La", 0.1354, 0.7298, 0.5392], ["O", 0.7973, 0.9682, 0.5818], ["Zr", 0.2915, 0.9887, 0.537], ["O", 0.9623, 0.4535, 0.872], ["O", 0.3866, 0.3812, 0.9845], ["O", 0.8092, 0.8887, 0.8455], ["La", 0.4302, 0.661, 0.891], ["O", 0.5783, 0.4315, 0.7613], ["O", 0.4022, 0.6432, 0.813], ["La", 0.3044, 0.7943, 0.6476], ["O", 0.348, 0.4952, 0.5515], ["O", 0.4894, 0.9025, 0.6483], ["La", 0.482, 0.7054, 0.5335], ["O", 0.7605, 0.264, 0.8826], ["O", 0.4154, 0.4442, 0.8758], ["O", 0.2298, 0.5014, 0.9463], ["O", 0.6484, 0.6146, 0.8646], ["O", 0.0159, 0.4299, 0.7646], ["O", 0.1827, 0.3366, 0.8843], ["O", 0.9173, 0.0755, 0.5086], ["Zr", 0.3479, 0.5072, 0.6173], ["Zr", 0.6599, 0.9333, 0.6333], ["O", 0.5616, 0.1105, 0.8688], ["La", 0.7613, 0.4836, 0.5233], ["O", 0.124, 0.9518, 0.5162], ["O", 0.4004, 0.2761, 0.7985], ["O", 0.833, 0.6312, 0.582], ["La", 0.2775, 0.805, 0.8008], ["La", 0.7686, 0.4719, 0.8975], ["O", 0.0068, 0.0841, 0.8627], ["O", 0.1195, 0.2665, 0.6696], ["O", 0.9363, 0.6808, 0.8876], ["O", 0.7897, 0.1128, 0.803], ["La", 0.6494, 0.6153, 0.6365], ["Zr", 0.0944, 0.2702, 0.7383], ["O", 0.7161, 0.0001, 0.9427], ["O", 0.8817, 0.912, 0.7495], ["La", 0.0116, 0.251, 0.511], ["O", 0.6414, 0.111, 0.6183], ["La", 0.5956, 0.619, 0.7925], ["O", 0.898, 0.8359, 0.4936], ["La", 0.4596, 0.0123, 0.7147], ["La", 0.8012, 0.4571, 0.7347], ["O", 0.0617, 0.8522, 0.82], ["La", 0.6159, 0.2694, 0.8123], ["Zr", 0.0726, 0.5451, 0.9135], ["O", 0.9348, 0.5312, 0.6655], ["O", 0.0727, 0.6906, 0.9554], ["Zr", 0.147, 0.1532, 0.9038], ["O", 0.3912, 0.3601, 0.4767], ["O", 0.0645, 0.7667, 0.6785], ["O", 0.4437, 0.9835, 0.5047], ["O", 0.1528, 0.261, 0.8023], ["O", 0.2704, 0.3402, 0.6048], ["O", 0.149, 0.0216, 0.6353], ["O", 0.0407, 0.2221, 0.9467], ["La", 0.7254, 0.1412, 0.5431], ["O", 0.412, 0.1891, 0.6641], ["O", 0.2913, 0.5926, 0.6697], ["Zr", 0.5986, 0.2857, 0.6234], ["O", 0.5657, 0.5317, 0.5007], ["O", 0.8871, 0.8531, 0.9704], ["O", 0.5859, 0.1673, 0.7454], ["O", 0.5389, 0.7322, 0.9473], ["O", 0.4954, 0.4315, 0.6417], ["O", 0.8815, 0.3994, 0.9704], ["Zr", 0.8047, 0.7957, 0.5567], ["Zr", 0.9713, 0.6857, 0.6329], ["O", 0.2433, 0.1328, 0.7339], ["O", 0.7104, 0.7154, 0.5079], ["O", 0.5374, 0.8466, 0.8685], ["O", 0.2835, 0.8785, 0.7157], ["O", 0.1217, 0.6332, 0.6038], ["O", 0.7909, 0.7806, 0.6547], ["O", 0.3224, 0.1824, 0.9226], ["O", 0.163, 0.6442, 0.777], ["O", 0.7122, 0.3329, 0.6705], ["O", 0.1814, 0.9999, 0.9409], ["La", 0.7955, 0.1133, 0.7258], ["O", 0.7458, 0.5931, 0.9535], ["Zr", 0.6662, 0.1526, 0.9168], ["La", 0.943, 0.2811, 0.8318], ["La", 0.9796, 0.6439, 0.8163], ["O", 0.5608, 0.2421, 0.9533], ["O", 0.2466, 0.0597, 0.8538], ["O", 0.45, 0.6546, 0.6063], ["Zr", 0.3311, 0.3578, 0.921], ["La", 0.6211, 0.954, 0.8179], ["O", 0.3117, 0.7638, 0.4979], ["La", 0.0869, 0.9623, 0.7119], ["O", 0.6669, 0.6266, 0.7054], ["O", 0.3782, 0.8927, 0.975], ["O", 0.0079, 0.109, 0.7608], ["O", 0.625, 0.8105, 0.7636], ["O", 0.6409, 0.795, 0.5857]]}, "structure_after_r2scan": {"lattice_angstrom": [[11.347, 0.0, 0.0], [0.0, 11.347, 0.0], [0.0, 0.0, 31.159]], "sites_fractional": [["Al", 0.9773, 0.9619, 0.4876], ["Ga", 0.2679, 0.2675, 0.4476], ["Al", 0.0207, 0.5224, 0.4577], ["Ga", 0.2378, 0.7273, 0.4458], ["Al", 0.5149, 0.0192, 0.4577], ["Ga", 0.7358, 0.2241, 0.4464], ["Al", 0.486, 0.4607, 0.4594], ["Ga", 0.7702, 0.763, 0.4558], ["As", 0.1202, 0.3785, 0.4093], ["As", 0.3736, 0.1167, 0.4089], ["As", 0.1133, 0.878, 0.4143], ["As", 0.3854, 0.6099, 0.4107], ["As", 0.6242, 0.3714, 0.4082], ["As", 0.8926, 0.1085, 0.416], ["As", 0.6256, 0.8745, 0.4131], ["As", 0.8753, 0.622, 0.411], ["Al", 0.997, 0.2442, 0.3656], ["Ga", 0.2411, 0.9923, 0.3652], ["Al", 0.001, 0.7522, 0.3653], ["Ga", 0.2508, 0.4999, 0.3632], ["Al", 0.497, 0.2462, 0.3634], ["Ga", 0.7534, 0.9995, 0.3661], ["Al", 0.5018, 0.7478, 0.3656], ["Ga", 0.7495, 0.5001, 0.3639], ["As", 0.1246, 0.125, 0.3187], ["As", 0.3754, 0.375, 0.3187], ["As", 0.1246, 0.625, 0.3187], ["As", 0.3754, 0.875, 0.3187], ["As", 0.6246, 0.125, 0.3187], ["As", 0.8754, 0.375, 0.3187], ["As", 0.6246, 0.625, 0.3187], ["As", 0.8754, 0.875, 0.3187], ["Al", 0.0, 0.0, 0.2731], ["Ga", 0.25, 0.25, 0.2731], ["Al", 0.0, 0.5, 0.2731], ["Ga", 0.25, 0.75, 0.2731], ["Al", 0.5, 0.0, 0.2731], ["Ga", 0.75, 0.25, 0.2731], ["Al", 0.5, 0.5, 0.2731], ["Ga", 0.75, 0.75, 0.2731], ["As", 0.1246, 0.375, 0.2276], ["As", 0.3754, 0.125, 0.2276], ["As", 0.1246, 0.875, 0.2276], ["As", 0.3754, 0.625, 0.2276], ["As", 0.6246, 0.375, 0.2276], ["As", 0.8754, 0.125, 0.2276], ["As", 0.6246, 0.875, 0.2276], ["As", 0.8754, 0.625, 0.2276], ["Al", 0.0, 0.25, 0.1821], ["Ga", 0.25, 0.0, 0.1821], ["Al", 0.0, 0.75, 0.1821], ["Ga", 0.25, 0.5, 0.1821], ["Al", 0.5, 0.25, 0.1821], ["Ga", 0.75, 0.0, 0.1821], ["Al", 0.5, 0.75, 0.1821], ["Ga", 0.75, 0.5, 0.1821], ["As", 0.1246, 0.125, 0.1366], ["As", 0.3754, 0.375, 0.1366], ["As", 0.1246, 0.625, 0.1366], ["As", 0.3754, 0.875, 0.1366], ["As", 0.6246, 0.125, 0.1366], ["As", 0.8754, 0.375, 0.1366], ["As", 0.6246, 0.625, 0.1366], ["As", 0.8754, 0.875, 0.1366], ["Al", 0.9957, 0.0084, 0.0891], ["Ga", 0.253, 0.2445, 0.0903], ["Al", 0.0021, 0.4993, 0.0928], ["Ga", 0.2462, 0.7526, 0.0905], ["Al", 0.498, 0.0043, 0.0883], ["Ga", 0.7454, 0.2519, 0.0889], ["Al", 0.4993, 0.5064, 0.0887], ["Ga", 0.7445, 0.7527, 0.0917], ["As", 0.1175, 0.3665, 0.0488], ["As", 0.3748, 0.129, 0.0391], ["As", 0.1183, 0.8777, 0.0453], ["As", 0.3721, 0.6365, 0.0423], ["As", 0.6318, 0.3891, 0.0421], ["As", 0.872, 0.1338, 0.0403], ["As", 0.6218, 0.8736, 0.0438], ["As", 0.8835, 0.634, 0.0508], ["Al", 0.9798, 0.2847, 0.9944], ["Ga", 0.251, 0.9799, 0.9969], ["Al", 0.9776, 0.7674, 0.0002], ["Ga", 0.2503, 0.4866, 0.0079], ["Al", 0.4827, 0.2881, 0.9976], ["Ga", 0.7723, 0.9736, 0.9997], ["Al", 0.4763, 0.7818, 0.9939], ["Ga", 0.7898, 0.5048, 0.0009], ["O", 0.1178, 0.5913, 0.8719], ["O", 0.9533, 0.8252, 0.5843], ["O", 0.2813, 0.8406, 0.5754], ["O", 0.1235, 0.6272, 0.4727], ["La", 0.0957, 0.5613, 0.7165], ["O", 0.746, 0.408, 0.8082], ["O", 0.0086, 0.1964, 0.5864], ["O", 0.2054, 0.2355, 0.5021], ["La", 0.3801, 0.9849, 0.9022], ["O", 0.6273, 0.117, 0.4712], ["O", 0.6595, 0.9458, 0.6967], ["O", 0.8885, 0.0687, 0.6507], ["O", 0.2761, 0.8106, 0.8763], ["O", 0.9542, 0.4598, 0.503], ["La", 0.3995, 0.3214, 0.7215], ["Zr", 0.2798, 0.1382, 0.8027], ["Zr", 0.752, 0.7805, 0.7229], ["La", 0.9106, 0.3027, 0.6433], ["La", 0.7257, 0.7831, 0.915], ["La", 0.0826, 0.8363, 0.8995], ["Zr", 0.2211, 0.1672, 0.6295], ["O", 0.3887, 0.9842, 0.7908], ["La", 0.2256, 0.4554, 0.8188], ["O", 0.7823, 0.2806, 0.5016], ["Zr", 0.3435, 0.3042, 0.5425], ["O", 0.846, 0.6501, 0.7544], ["O", 0.5044, 0.2609, 0.5622], ["O", 0.9072, 0.2801, 0.7174], ["Zr", 0.9589, 0.0199, 0.5956], ["O", 0.2915, 0.1167, 0.5687], ["Zr", 0.9169, 0.9878, 0.8121], ["O", 0.7238, 0.3369, 0.5891], ["O", 0.2169, 0.3995, 0.7399], ["La", 0.114, 0.7316, 0.5382], ["O", 0.7641, 0.962, 0.5801], ["Zr", 0.2891, 0.9686, 0.5336], ["O", 0.9085, 0.4666, 0.8769], ["O", 0.3694, 0.3857, 0.9825], ["O", 0.7942, 0.8953, 0.8443], ["La", 0.4247, 0.6667, 0.8893], ["O", 0.5498, 0.4165, 0.7561], ["O", 0.3823, 0.6433, 0.8111], ["La", 0.282, 0.7801, 0.6473], ["O", 0.3423, 0.4869, 0.5523], ["O", 0.4677, 0.8823, 0.6511], ["La", 0.4643, 0.6894, 0.5354], ["O", 0.7494, 0.2582, 0.882], ["O", 0.3712, 0.4565, 0.88], ["O", 0.1727, 0.4851, 0.9538], ["O", 0.6218, 0.6141, 0.862], ["O", 0.9949, 0.4247, 0.7744], ["O", 0.139, 0.3264, 0.8844], ["O", 0.9144, 0.0635, 0.5252], ["Zr", 0.3329, 0.4923, 0.6185], ["Zr", 0.6345, 0.923, 0.6336], ["O", 0.5453, 0.1092, 0.8677], ["La", 0.7513, 0.4771, 0.5254], ["O", 0.1147, 0.9465, 0.5161], ["O", 0.3825, 0.2789, 0.8035], ["O", 0.8107, 0.6243, 0.5825], ["La", 0.254, 0.8067, 0.7986], ["La", 0.7124, 0.4622, 0.8971], ["O", 0.9853, 0.0903, 0.8619], ["O", 0.1078, 0.2441, 0.6732], ["O", 0.9159, 0.7036, 0.8909], ["O", 0.7756, 0.1158, 0.7985], ["La", 0.6318, 0.6095, 0.637], ["Zr", 0.0821, 0.2604, 0.7414], ["O", 0.7017, 0.0006, 0.9455], ["O", 0.8639, 0.9104, 0.7466], ["La", 0.0011, 0.2517, 0.5136], ["O", 0.6106, 0.0998, 0.6207], ["La", 0.5687, 0.6025, 0.7878], ["O", 0.8848, 0.8363, 0.4942], ["La", 0.4273, 0.0067, 0.714], ["La", 0.7863, 0.4515, 0.7356], ["O", 0.0438, 0.853, 0.821], ["La", 0.596, 0.2615, 0.8083], ["Zr", 0.0166, 0.5507, 0.9216], ["O", 0.9196, 0.5194, 0.6646], ["O", 0.0546, 0.6977, 0.9591], ["Zr", 0.1255, 0.1463, 0.9037], ["O", 0.3883, 0.3519, 0.4764], ["O", 0.0361, 0.7542, 0.6786], ["O", 0.4519, 0.9782, 0.5067], ["O", 0.1357, 0.2514, 0.8049], ["O", 0.2535, 0.3301, 0.6018], ["O", 0.1206, 0.005, 0.6302], ["O", 0.0377, 0.2023, 0.9538], ["La", 0.6793, 0.1344, 0.5429], ["O", 0.371, 0.1673, 0.6624], ["O", 0.2603, 0.5763, 0.6684], ["Zr", 0.5889, 0.2766, 0.6265], ["O", 0.5574, 0.5202, 0.5035], ["O", 0.8713, 0.8579, 0.9763], ["O", 0.5588, 0.1529, 0.7451], ["O", 0.5401, 0.7154, 0.95], ["O", 0.4776, 0.4146, 0.6451], ["O", 0.9069, 0.4099, 0.9745], ["Zr", 0.7821, 0.7915, 0.5564], ["Zr", 0.9493, 0.6746, 0.6309], ["O", 0.2494, 0.1437, 0.7389], ["O", 0.6979, 0.7093, 0.5064], ["O", 0.5332, 0.855, 0.8738], ["O", 0.2513, 0.875, 0.7153], ["O", 0.0987, 0.6324, 0.601], ["O", 0.7699, 0.7732, 0.6542], ["O", 0.3017, 0.1898, 0.9219], ["O", 0.1384, 0.6384, 0.7806], ["O", 0.7016, 0.2983, 0.6754], ["O", 0.1762, 0.9925, 0.9418], ["La", 0.7668, 0.1116, 0.7213], ["O", 0.7665, 0.5863, 0.9501], ["Zr", 0.6542, 0.1473, 0.9149], ["La", 0.9243, 0.2956, 0.8351], ["La", 0.953, 0.6449, 0.8202], ["O", 0.5634, 0.2537, 0.9512], ["O", 0.2263, 0.0496, 0.8559], ["O", 0.4331, 0.6405, 0.6093], ["Zr", 0.2834, 0.3643, 0.9222], ["La", 0.6071, 0.9467, 0.8163], ["O", 0.3016, 0.7757, 0.4984], ["La", 0.0553, 0.9554, 0.7047], ["O", 0.6524, 0.617, 0.7063], ["O", 0.3778, 0.89, 0.9749], ["O", 0.0076, 0.0922, 0.759], ["O", 0.6193, 0.7945, 0.7657], ["O", 0.6175, 0.7823, 0.5854]]}, "definitions": "The barrier for holes is the channel's valence edge less the insulator's, and that for electrons is the insulator's conduction edge less the channel's. By our own rule, the glass's valence edge passes over one filled level for every 20 anions, which in oxides usually puts it 0.2 to 0.7 eV under the highest, and with nitrogen can put it further. Its conduction edge passes over up to as many empty levels that are spread over fewer than ten atoms.", "run_times": ["r²SCAN and HSE06 on the channel's crystal in our DFT code (8 atoms): 41 s on 16 vCPUs (AMD EPYC).", "melt, quench and vibrations of the glass with PET-MAD, 6 runs (100 atoms): 2,197 to 2,716 s each on 4 vCPUs (AMD EPYC).", "r²SCAN relaxation of the glass in our DFT code, 6 runs (100 atoms): 167 to 1,066 s each on 16 vCPUs (AMD EPYC, Intel Xeon).", "levels of the glass in our DFT code, once with HSE06 and twice with dielectric-dependent PBE0, 6 runs (100 atoms): 274 to 711 s each on 16 vCPUs (AMD EPYC, Intel Xeon).", "melt and quench of the insulator on the channel with PET-MAD, 10 runs (216 atoms): 861 to 2,227 s each on 16 vCPUs (AMD EPYC, Intel Xeon).", "r²SCAN relaxation of the stack in our DFT code, 10 runs (216 atoms): 243 to 708 s each on 16 vCPUs (Intel Xeon)."]}